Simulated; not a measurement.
{"formula": "ScZrIn2", "space_group": "P4/mmm", "property": "Bader charges", "method": {"name": "r²SCAN, with Bader's analysis of the density", "program": "our DFT code", "known_error": "In our tests on over 100 crystals, our DFT code's and VASP's mean charges of an element differed by 0.01 e in the median, and by about 0.3 e at most, in perchlorates, where our DFT code's match a calculation with all the electrons."}, "notes": ["A Bader charge is not an oxidation state: in a salt it's usually smaller, and in an alloy it also counts how the atoms share the space.", "Our own script averages the atoms' charges, and gives any maximum of the density on a bond between two like atoms of a non-metal or metalloid to those atoms.", "Electrons between the atoms, as in an electride, count as an atom's unless the density has a maximum there.", "The remaining notes are on the crystal's structure and ground state.", "r²SCAN can give a metal moments that are too large, or that the real one lacks, and can choose the wrong order."], "caution": "The crystal's structure or ground state is in some doubt; see the notes after the results.", "values": {"mean_charges_e": {"Sc": 1.23, "Zr": 0.88, "In": -1.05}, "mean_basin_volumes_Å3": {"Sc": 13.9, "Zr": 18.6, "In": 27.9}}, "structure": {"cell": {"a": 3.16, "c": 8.842}, "sites": [["Sc", "1a", 0, 0, 0], ["Zr", "1b", 0, 0, 0.5], ["In", "2h", 0.5, 0.5, 0.2495]], "relaxed_in": "r²SCAN", "starting_structure": "a calculated one from the Alexandria database"}, "ground_state": {"method": "r²SCAN", "program": "our DFT code", "energy_above_hull_meV_per_atom": 2, "magnetic_order": "ferromagnetic", "kind_of_order_is_decided_in_this_method": false}, "notes_on_the_results": {"notes": ["The remaining notes are on the crystal's structure and ground state.", "The magnetic order is undecided, since the lowest states are too close to rank with confidence."]}, "run_times": {"this_property": ["Our DFT code, r²SCAN single point with Bader charges (4 atoms, 2,700 k-points, spin-polarised): 80 s on 4 vCPUs (AMD EPYC)."]}}